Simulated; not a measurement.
{"formula": "CrTaTe4", "space_group": "C2/m", "property": "orbital make-up of the electronic states", "method": {"name": "r²SCAN+rVV10, with Löwdin's projections of the states", "program": "our DFT code", "known_error": "In our tests on 61 crystals, our DFT code and VASP agreed within 0.05 eV on a centre and 1 point on a share nine times in ten, but another choice of orbitals often changes a share by 10 to 60% of itself, and typically moves a centre by 0.1 eV, or by 0.3 for an early metal's d and 0.7 for a metal's p."}, "notes": ["Our DFT code projects the states on free atoms' orbitals, made orthogonal by Löwdin's method, and our own script averages over energy, so counts and shares are approximate.", "A shell's centre is the mean energy of the middle 80% of its filled states, over all its element's atoms, and its marks are the means around their 10% and 90% points. Its count includes its share of the bonds, so a formally empty shell has one too.", "Energies are from the Fermi level, and states are counted down to −17 eV. A shell may have gaps between its marks, so its centre is a mean and needn't be a level. Weight in a distant band can pull a mark far out, and the centre too.", "Densities of states are of both spins, and are converged to about 5%, except beside narrow peaks and in dips. Those at the Fermi level are averaged over about 0.1 eV, so beside a steep edge they take in its tail.", "The rest of the states lies in shells that aren't named, such as most elements' outer s, or in no orbital, as between the atoms. Most metals' empty p shells aren't projected on, so their neighbours' counts and shares take in part of that weight.", "These states are calculated without spin–orbit coupling, which would split Ta 5d and Te 5p.", "The remaining notes are on the crystal's structure and ground state.", "r²SCAN+rVV10 can give a metal moments that are too large, or that the real one lacks, and can choose the wrong order."], "structure": {"cell": {"a": 14.995, "b": 3.773, "c": 6.525, "beta": 115.72}, "sites": [["Cr", "2a", 0, 0, 0], ["Ta", "2d", 0, 0.5, 0.5], ["Te", "4i", 0.1268, 0, 0.4518], ["Te", "4i", 0.376, 0, 0.0377]], "relaxed_in": "r²SCAN+rVV10", "starting_structure": "a calculated one from the Alexandria database"}, "values": {"filled_shells": {"Cr 3d": {"electrons_per_atom": 4.9, "centre_eV": -2.34, "lower_mark_eV": -4.4, "upper_mark_eV": -1.2}, "Ta 5d": {"electrons_per_atom": 3.9, "centre_eV": -3.09, "lower_mark_eV": null, "upper_mark_eV": -0.9}, "Te 5s": {"electrons_per_atom": 1.8, "centre_eV": -11.41, "lower_mark_eV": -12.3, "upper_mark_eV": -7.8}, "Te 5p": {"electrons_per_atom": 4.3, "centre_eV": -3.02, "lower_mark_eV": -5.0, "upper_mark_eV": -1.1}}, "states_at_the_fermi_level_per_eV_per_atom": 0.13, "mean_states_per_eV_per_atom_in_ranges_from_the_fermi_level": {"−1.5 to 0 eV": 0.5, "−0.3 to 0 eV": 0.21, "0 to 0.3 eV": 0.29, "0 to 1.5 eV": 0.63}, "shares_at_the_fermi_level_percent": {"Te 5p": 49, "Ta 5d": 36, "Cr 3d": 11, "Te 5s": 1, "the rest": 3}, "states_at_the_fermi_level_per_eV_per_atom_of_its_element": {"Cr 3d": 0.086, "Ta 5d": 0.27, "Te 5s": 0.002, "Te 5p": 0.093}}, "ground_state": {"method": "r²SCAN+rVV10", "program": "our DFT code", "energy_above_hull_meV_per_atom": 18, "magnetic_order": "antiferromagnetic"}, "notes_on_the_results": {"notes": ["Part of Ta 5d lies far down, among the s bands, which pull its lower mark down to −7.7 eV, so that isn't given as a value.", "Within 1.5 eV of the Fermi level the density of states, per eV and atom and averaged over about 0.1 eV, is highest (1.03) at the lower end of that range. Within 1.5 eV of the Fermi level it is lowest (0.13) at the Fermi level.", "The remaining notes are on the crystal's structure and ground state.", "Spin–orbit coupling takes the ground state's density of states at the Fermi level from 0.13 to 0.17 per eV per atom."]}, "run_times": {"this_property": ["Our DFT code, r²SCAN+rVV10 single point with density of states (12 atoms, 10×10×10 k-mesh, 18×18×18 k-mesh for the density of states, spin-polarised): 6.3 min on 16 vCPUs (AMD EPYC)."]}}